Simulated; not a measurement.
{"formula": "C3H7N9O", "space_group": "P2_1/c", "property": "refractive index and optical absorption", "method": {"name": "r²SCAN+rVV10 by independent particles, moved to HSE06's gap, without excitons, local fields, phonons or spin–orbit coupling", "program": "dft", "known_error": "In our tests on three crystals of molecules or rare-gas atoms the refractive index was 6 to 9% too high, partly because their relaxed cells are denser than the measured ones."}, "notes": ["Local fields, which are strong in a molecule or a molecular ion, would lower the index most along its bonds, and can halve the birefringence, though they hardly changed a carbonate's.", "The onsets rest on HSE06's gap, which is too narrow in such crystals, and leave out excitons, which lower a real edge and so take back much of that error, or reverse it. In our two tests, that gap lay 0.3 and 0.4 eV above the measured edge of absorption.", "The remaining notes are on the crystal's structure and ground state.", "In a crystal of molecules, the gap in r²SCAN+rVV10 was typically 35 to 45% narrower than by G₀W₀ in our tests."], "values": {"refractive_index_at_long_wavelengths": 1.76, "electronic_permittivity": 3.08, "refractive_index_at_589_nm": 1.8, "refractive_index_at_589_nm_by_polarisation": {"at 28° from a": 1.51, "along b": 1.85, "at 27° from c": 2.02}, "birefringence_at_long_wavelengths": 0.441, "birefringence_at_589_nm": 0.51, "abbe_number": 20, "onset_of_direct_absorption_at_1_per_μm_eV": 4.19, "onset_above_band_gap_eV": 0.03, "onset_of_direct_absorption_at_10_per_μm_eV": 4.2, "direct_absorption_at_589_nm_per_μm": 0, "efficiency_of_an_ideal_solar_cell_0.5_μm_thick_by_direct_absorption_percent": 0.0}, "structure": {"cell": {"a": 3.522, "b": 13.552, "c": 15.13, "beta": 89.61}, "sites": [["C", "4e", 0.0601, 0.1282, 0.2471], ["C", "4e", 0.213, 0.1673, 0.3273], ["C", "4e", 0.3829, 0.2217, 0.919], ["H", "4e", 0.171, 0.5177, 0.9159], ["H", "4e", 0.1859, 0.6308, 0.958], ["H", "4e", 0.3114, 0.6918, 0.819], ["H", "4e", 0.3197, 0.5724, 0.7818], ["H", "4e", 0.3074, 0.0738, 0.9191], ["H", "4e", 0.3417, 0.1108, 0.6424], ["H", "4e", 0.4474, 0.6263, 0.4882], ["O", "4e", 0.2139, 0.2325, 0.8386], ["N", "4e", 0.0665, 0.0327, 0.2245], ["N", "4e", 0.1086, 0.5903, 0.9034], ["N", "4e", 0.096, 0.5304, 0.3548], ["N", "4e", 0.1018, 0.6836, 0.3154], ["N", "4e", 0.1966, 0.6195, 0.3783], ["N", "4e", 0.3659, 0.1216, 0.3929], ["N", "4e", 0.3755, 0.6188, 0.8349], ["N", "4e", 0.4354, 0.1322, 0.9502], ["N", "4e", 0.4797, 0.1925, 0.4533]], "relaxed_in": "r²SCAN+rVV10", "starting_structure": "a measured one from the Crystallography Open Database"}, "ground_state": {"method": "r²SCAN+rVV10", "program": "dft", "energy_above_hull_meV_per_atom": 257, "magnetic_order": "none"}, "notes_on_the_results": {"notes": ["Every transition is moved up by 0.91 eV, which makes the least direct gap 4.19 eV, as in HSE06. The band gap in HSE06 is 4.16 eV, and without phonons nothing is absorbed between the two.", "The transition across r²SCAN+rVV10's least direct gap, at Γ, is allowed: its Kane energy 2|p|²/m is 1.09 eV, as a mean over polarisations. That is summed over the 2 transitions within about 0.03 eV of the lowest. Another strong transition lies only 0.09 eV higher, and isn't counted.", "The polarisations' onsets lie close together: their spread, from where one reaches 1 per μm to where all do, is 0.05 eV.", "Up to 11 eV, the mean ε₂, smoothed by 0.1 eV, has 6 peaks, of which the lowest in energy and the most prominent are 5.1 at 4.4 eV, 2.9 at 6.6 eV, 2.3 at 7.7 eV and 2.5 at 10.2 eV.", "The remaining notes are on the crystal's structure and ground state.", "Its volume ends 9% smaller than in the measured structure from which it began. The calculation leaves out thermal and zero-point expansion."]}, "run_times": {"this_property": ["HSE06 single point with band energies (80 atoms, 10 k-points, bands at 7 k-points): 40 s on 32 vCPUs (Intel Xeon).", "r²SCAN+rVV10 single point with independent-particle optics (80 atoms, 28 k-points, 14-point k-mesh for the optics, 322 bands, k·p interpolation between the k-points): 2.3 min on 16 vCPUs (Intel Xeon).", "r²SCAN+rVV10 single point with independent-particle optics (80 atoms, 28 k-points, 1 k-point for the optics, 109 empty bands): 49 s on 16 vCPUs (Intel Xeon).", "Together these used 71 vCPU-minutes."]}}